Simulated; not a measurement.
{"formula": "OsO2F3", "space_group": "Pc", "property": "orbital make-up of the electronic states", "method": {"name": "r²SCAN+rVV10, with Löwdin's projections of the states", "program": "our DFT code", "known_error": "In our tests on 61 crystals, our DFT code and VASP agreed within 0.05 eV on a centre and 1 point on a share nine times in ten, but another choice of orbitals often changes a share by 10 to 60% of itself, and typically moves a centre by 0.1 eV, or by 0.3 for an early metal's d and 0.7 for a metal's p."}, "notes": ["Our DFT code projects the states on free atoms' orbitals, made orthogonal by Löwdin's method, and our own script averages over energy, so counts and shares are approximate.", "A shell's centre is the mean energy of the middle 80% of its filled states, over all its element's atoms, and its marks are the means around their 10% and 90% points. Its count includes its share of the bonds, so a formally empty shell has one too.", "What a shell has below the lowest energy that is counted, as in the 2s bands of N, O and F, is left out, so its count can be short.", "Energies are from the valence-band top, and states are counted down to −12 eV. A shell may have gaps between its marks, so its centre is a mean and needn't be a level. Weight in a distant band can pull a mark far out, and the centre too.", "The shares of the highest filled and the lowest empty state are means over any states that are degenerate with them. Those within 0.3 eV can differ, since a flatter band nearby can outweigh that state.", "The rest of the states lies in shells that aren't named, such as most elements' outer s, or in no orbital, as between the atoms. Most metals' empty p shells aren't projected on, so their neighbours' counts and shares take in part of that weight.", "These states are calculated without spin–orbit coupling, which would split Os 5d."], "caution": "The crystal's structure or ground state is in some doubt; see the notes after the results.", "values": {"filled_shells": {"Os 5d": {"electrons_per_atom": 4.7, "centre_eV": -6.53, "lower_mark_eV": -8.0, "upper_mark_eV": -1.2}, "O 2p": {"electrons_per_atom": 4.4, "centre_eV": -4.4, "lower_mark_eV": -7.5, "upper_mark_eV": -2.4}, "F 2p": {"electrons_per_atom": 5.5, "centre_eV": -4.54, "lower_mark_eV": -7.4, "upper_mark_eV": -3.1}}, "shares_within_0.3_eV_of_the_valence_band_top_percent": {"Os 5d": 61, "F 2p": 36, "O 2p": 2, "the rest": 2}, "shares_within_0.3_eV_of_the_conduction_band_bottom_percent": {"Os 5d": 48, "O 2p": 39, "F 2p": 11, "the rest": 2}, "shares_of_the_highest_filled_state_percent": {"Os 5d": 61, "F 2p": 37, "O 2p": 1, "the rest": 2}, "shares_of_the_lowest_empty_state_percent": {"Os 5d": 44, "O 2p": 44, "F 2p": 7, "the rest": 5}}, "structure": {"cell": {"a": 5.317, "b": 4.922, "c": 11.917, "beta": 99.42}, "sites": [["Os", "2a", 0, 0.0072, 0], ["Os", "2a", 0.3797, 0.4727, 0.7201], ["O", "2a", 0.4343, 0.3591, 0.3444], ["O", "2a", 0.516, 0.1682, 0.7511], ["O", "2a", 0.5797, 0.3777, 0.1429], ["O", "2a", 0.7659, 0.1248, 0.5572], ["F", "2a", 0.0482, 0.3608, 0.733], ["F", "2a", 0.1318, 0.1994, 0.1479], ["F", "2a", 0.2199, 0.3177, 0.5517], ["F", "2a", 0.3094, 0.1308, 0.9648], ["F", "2a", 0.8462, 0.3283, 0.9403], ["F", "2a", 0.9332, 0.1431, 0.3546]], "relaxed_in": "r²SCAN+rVV10", "starting_structure": "a measured one from the Crystallography Open Database"}, "ground_state": {"method": "r²SCAN+rVV10", "program": "our DFT code", "energy_above_hull_meV_per_atom": 22, "magnetic_order": "none"}, "notes_on_the_results": {"notes": ["The remaining notes are on the crystal's structure and ground state.", "Its volume ends 5% smaller than in the measured structure from which it began. The calculation leaves out thermal and zero-point expansion.", "At its size, the gap in r²SCAN+rVV10 is typically 20 to 40% too narrow, by our tests, and can be under half the real one."]}, "run_times": {"this_property": ["Our DFT code, r²SCAN+rVV10 single point with density of states (24 atoms, 108 k-points, 605-point k-mesh for the density of states): 83 s on 16 vCPUs (AMD EPYC)."]}}